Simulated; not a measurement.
{"formula": "IrAsS4", "space_group": "C2/m", "property": "Mössbauer parameters", "of": {"nucleus": "193Ir"}, "method": {"name": "r²SCAN+rVV10", "program": "dft", "known_error": "These runs use's own PAW data, which differ from the ground state's."}, "notes": ["Spin–orbit coupling is left out, which can move the gradients at and beside Ir. In our tests it moved some heavy elements' by next to nothing, and Bi's in Bi₂Se₃ by over half."], "caution": "The crystal's structure or ground state is in some doubt; see the notes after the results.", "structure": {"cell": {"a": 12.405, "b": 3.495, "c": 5.981, "beta": 117.17}, "sites": [["Ir", "2a", 0, 0, 0], ["As", "2d", 0, 0.5, 0.5], ["S", "4i", 0.1213, 0, 0.7916], ["S", "4i", 0.3877, 0, 0.7281]], "relaxed_in": "r²SCAN+rVV10", "starting_structure": "a calculated one from the Alexandria database"}, "values": {"sites": {"Ir": {"isomer_shift_mm_per_s": -0.39, "quadrupole_splitting_mm_per_s": 1.55, "Vzz_1e21_V_per_m2": 9.22, "asymmetry": 0.74, "Vzz_axis": "at 19° to its shortest bond (to S)"}}}, "ground_state": {"method": "r²SCAN+rVV10", "program": "dft", "energy_above_hull_meV_per_atom": 9, "magnetic_order": "none"}, "notes_on_the_results": {"notes": ["The parameters are for atoms at rest. Velocities are for the γ ray of 73 keV. The splitting has the sign of eQVzz, for the ground level's tabulated quadrupole moment Q of +751 mb (Stone, IAEA, INDC(NDS)-0833, 2021).", "By Löwdin's projections in the DFT code, Ir's d orbitals hold 7.77 electrons, and dxy + dx²−y² − (dxz + dyz)/2 − dz² is +0.08, with z along the axis of Vzz. These counts move charge from anions to cations, so they compare only between sites with like neighbours, and to about 0.03 electron. A positive imbalance makes Vzz more positive, but uneven p orbitals, which aren't counted, often outweigh it.", "The isomer shift is against Ir metal, from the density at the nucleus by a straight line that is fitted to the measured shifts of 7 sites. So few sites make the known error itself unsure, and five of them are complex ions, which we calculated in salts of our own choice.", "The remaining notes are on the crystal's structure and ground state.", "In r²SCAN+rVV10, a gap as narrow as this crystal's is often half the real one, or less."]}, "run_times": {"this_property": ["r²SCAN+rVV10 single point with electric field gradients (6 atoms, 384 k-points): 22 s on 4 vCPUs (Intel Xeon).", "r²SCAN+rVV10 single point (6 atoms, 384 k-points): 22 s on 4 vCPUs (AMD EPYC).", "Together these used 2.9 vCPU-minutes."]}}